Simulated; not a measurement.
{"formula": "Tb2Mn3Cu9P7", "space_group": "P-6", "property": "orbital make-up of the electronic states", "method": {"name": "r²SCAN, with Löwdin's projections of the states", "program": "our DFT code", "known_error": "In our tests on 61 crystals, our DFT code and VASP agreed within 0.05 eV on a centre and 1 point on a share nine times in ten, but another choice of orbitals often changes a share by 10 to 60% of itself, and typically moves a centre by 0.1 eV, or by 0.3 for an early metal's d and 0.7 for a metal's p."}, "notes": ["Our DFT code projects the states on free atoms' orbitals, made orthogonal by Löwdin's method, and our own script averages over energy, so counts and shares are approximate.", "A shell's centre is the mean energy of the middle 80% of its filled states, over all its element's atoms, and its marks are the means around their 10% and 90% points. Its count includes its share of the bonds, so a formally empty shell has one too.", "Energies are from the Fermi level, and states are counted down to −12 eV, or −17 for Tb 5d and P 3p. A shell may have gaps between its marks, so its centre is a mean and needn't be a level. Weight in a distant band can pull a mark far out, and the centre too.", "Densities of states are of both spins, and are converged to about 5%, except beside narrow peaks and in dips. Those at the Fermi level are averaged over about 0.1 eV, so beside a steep edge they take in its tail.", "The rest of the states lies in shells that aren't named, such as most elements' outer s, or in no orbital, as between the atoms. Most metals' empty p shells aren't projected on, so their neighbours' counts and shares take in part of that weight.", "The d shell of Tb is wide enough to take in part of the neighbours' states, so its weight in the filled states and at the Fermi level can be too high.", "The remaining notes are on the crystal's structure and ground state.", "Tb is calculated as trivalent, with its 4f electrons held in the core, so their moment and levels are left out. Its PAW file is pslibrary's, regenerated with an added f projector that was set by agreement with VASP.", "r²SCAN can give a metal moments that are too large, or that the real one lacks, and can choose the wrong order."], "caution": "The crystal's structure or ground state is in some doubt; see the notes after the results.", "structure": {"cell": {"a": 9.529, "c": 3.78}, "sites": [["Tb", "1a", 0, 0, 0], ["Tb", "1d", "1/3", "2/3", 0.5], ["Mn", "3j", 0.4464, 0.2055, 0], ["Cu", "3j", 0.0959, 0.7219, 0], ["Cu", "3k", 0.0448, 0.2855, 0.5], ["Cu", "3k", 0.5004, 0.4495, 0.5], ["P", "1f", "2/3", "1/3", 0.5], ["P", "3j", 0.0826, 0.4596, 0], ["P", "3k", 0.2468, 0.2062, 0.5]], "relaxed_in": "r²SCAN", "starting_structure": "a measured one from the Crystallography Open Database"}, "values": {"filled_shells": {"Tb 5d": {"electrons_per_atom": 2.4, "centre_eV": null, "lower_mark_eV": null, "upper_mark_eV": -1.1}, "Mn 3d": {"electrons_per_atom": 5.6, "centre_eV": -3.56, "lower_mark_eV": -5.5, "upper_mark_eV": -1.5}, "Cu 3d": {"electrons_per_atom": 9.7, "centre_eV": -3.98, "lower_mark_eV": -5.5, "upper_mark_eV": -2.5}, "P 3p": {"electrons_per_atom": 4.3, "centre_eV": -4.73, "lower_mark_eV": -7.3, "upper_mark_eV": -1.3}}, "states_at_the_fermi_level_per_eV_per_atom": 0.082, "mean_states_per_eV_per_atom_in_ranges_from_the_fermi_level": {"−1.5 to 0 eV": 0.29, "−0.3 to 0 eV": 0.098, "0 to 0.3 eV": 0.13, "0 to 1.5 eV": 0.37}, "shares_at_the_fermi_level_percent": {"P 3p": 36, "Mn 3d": 20, "Cu 3d": 17, "Tb 5d": 15, "the rest": 11}, "states_at_the_fermi_level_per_eV_per_atom_of_its_element": {"Tb 5d": 0.13, "Mn 3d": 0.12, "Cu 3d": 0.033, "P 3p": 0.088}}, "ground_state": {"method": "r²SCAN", "program": "our DFT code", "energy_above_hull_meV_per_atom": 0, "magnetic_order_without_4f_moments": "ferrimagnetic", "kind_of_order_is_decided_in_this_method": false}, "notes_on_the_results": {"notes": ["Part of Tb 5d lies far down, among the s bands, which pull its lower mark down to −10.4 eV, and can pull its centre too, which comes out at −4.17 eV, so neither is given as a value.", "Within 1.5 eV of the Fermi level the density of states, per eV and atom and averaged over about 0.1 eV, is highest (0.58) at the upper end of that range. Within 1.5 eV of the Fermi level it is lowest (0.082) at +0.05 eV.", "The remaining notes are on the crystal's structure and ground state.", "The magnetic order is undecided, since the lowest states are too close to rank with confidence.", "A non-collinear magnetic order, of which none was calculated, is likely to be lower.", "In its magnetic order, a distortion shifts atoms by up to 0.03 Å, which is averaged out in the structure that is given."]}, "run_times": {"this_property": ["Our DFT code, r²SCAN single point with density of states (21 atoms, 225 k-points, 1,088-point k-mesh for the density of states, spin-polarised): 7.2 min on 16 vCPUs (AMD EPYC)."]}}